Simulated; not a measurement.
{"formula": "Mg2SeS", "space_group": "R-3m", "property": "lattice thermal conductivity", "of": {"temperature_K": 300}, "method": {"name": "the phonons' Boltzmann equation with three-phonon, four-phonon and isotope scattering, and wave-like tunnelling between branches, on forces from r²SCAN", "program": "The DFT code, phono3py 4.13 and FourPhonon 1.3, with our own scripts for the force constants", "known_error": "In our test of r²SCAN near 300 K on 44 crystals that are bonded in three dimensions, it lay typically 13% above single crystals' measured values and 50% above polycrystals', and one in ten was off by a factor of 2."}, "notes": ["Se and S are ordered here on sites with like surroundings, over which a real sample may mix them at random. The conductivity is the ordered model's. Scattering by disorder is left out, so the disordered alloy's may be several times lower, above all where it mixes unlike masses.", "The conductivity is a mean over directions, for the perfect lattice as it is at 0 K, whether or not that survives to this temperature.", "The force constants were fitted to the forces in 108 randomly displaced supercells, with Born charges found by perturbation theory with r²SCAN.", "The strongest bonds set the cubic forces' share, which says little of a loosely held atom.", "The carriers' medians are weighted by the heat that each mode carries, and that of the free path needn't be the product of the other two. These medians follow whichever modes still carry the heat, so more scattering can raise them.", "Branches are counted from the lowest at each wavevector.", "The phonons' mesh has 3,249 wavevectors, and a listed mode's share of the heat is that of all its equivalent wavevectors together. The modes nearest Γ also stand for the longer waves that the mesh misses, so their shares, and those of the lowest frequencies, depend on the mesh.", "Tunnelling between branches is in the conductivity, and is left out of the shares of the heat and of the medians.", "The grains' walls are taken to scatter every phonon. The values by axis within one grain have the bulk crystal's tunnelling.", "Wavevectors q are in the reciprocal axes of the conventional cell.", "The remaining notes are on the crystal's structure and ground state.", "The gap in r²SCAN is typically 20 to 30% too narrow, by our tests."], "values": {"conductivity_W_per_m_K": 5.5, "conductivity_by_axis_W_per_m_K": {"a": 5.6, "b": 5.6, "c": 5.5}, "isotopically_pure_conductivity_W_per_m_K": 5.7, "conductivity_in_100_nm_grains_W_per_m_K": 4.1, "conductivity_by_axis_within_one_100_nm_grain_W_per_m_K": {"a": 4.3, "b": 4.3, "c": 3.7}, "frequency_below_which_heat_is_carried_in_100_nm_grains_cm-1": {"50%": 107, "90%": 239}, "percent_of_heat_by_the_lowest_three_branches_in_100_nm_grains": 66, "lattice_thermal_diffusivity_mm2_per_s": 2.8, "isochoric_heat_capacity_MJ_per_m3_K": 2.01, "heat_carriers": {"median_free_path_nm": 16, "median_speed_km_per_s": 3.2, "median_lifetime_ps": 5.2, "percent_of_heat_capacity_that_carries_half_the_heat": 2.2}, "frequency_below_which_heat_is_carried_cm-1": {"50%": 86, "90%": 218}, "percent_of_heat_by_frequency_cm-1": {"0 to 50": 25, "50 to 100": 33, "100 to 150": 19, "150 to 200": 11, "200 to 250": 5, "250 to 300": 5, "over 300": 2}, "percent_of_heat_by_branch": {"1": 16, "2": 33, "3": 25, "4": 6, "5": 6, "6": 2, "7 to 12": 12}, "modes_that_carry_the_most_heat": [{"branch": 3, "at": "q = (0, 0, 1/3)", "equivalent_wavevectors": 2, "frequency_cm-1": 38, "speed_km_per_s": 6.3, "lifetime_ps": 76, "percent_of_heat": 4.0}, {"branch": 3, "at": "q = (1/19, 0, 0)", "equivalent_wavevectors": 6, "frequency_cm-1": 34, "speed_km_per_s": 6.3, "lifetime_ps": 26, "percent_of_heat": 3.2}, {"branch": 2, "at": "q = (0, 1/19, 1/3)", "equivalent_wavevectors": 6, "frequency_cm-1": 31, "speed_km_per_s": 3.8, "lifetime_ps": 73, "percent_of_heat": 3.1}, {"branch": 2, "at": "q = (1/19, 1/19, 0)", "equivalent_wavevectors": 6, "frequency_cm-1": 35, "speed_km_per_s": 3.7, "lifetime_ps": 85, "percent_of_heat": 2.9}, {"branch": 1, "at": "q = (1/19, 0, 1/3)", "equivalent_wavevectors": 6, "frequency_cm-1": 30, "speed_km_per_s": 3.6, "lifetime_ps": 58, "percent_of_heat": 2.2}, {"branch": 3, "at": "q = (0, 1/19, 1/3)", "equivalent_wavevectors": 6, "frequency_cm-1": 50, "speed_km_per_s": 6.0, "lifetime_ps": 13, "percent_of_heat": 1.4}, {"branch": 2, "at": "q = (1/19, 0, 1/3)", "equivalent_wavevectors": 6, "frequency_cm-1": 31, "speed_km_per_s": 3.7, "lifetime_ps": 30, "percent_of_heat": 1.2}, {"branch": 2, "at": "q = (1/19, 1/19, 2/3)", "equivalent_wavevectors": 12, "frequency_cm-1": 56, "speed_km_per_s": 3.4, "lifetime_ps": 24, "percent_of_heat": 1.2}], "heat_capacity_weighted_anharmonic_linewidth_percent_of_frequency": 2.2, "cubic_forces_at_classical_thermal_displacements_percent_of_harmonic": 19, "four_phonon_percent_of_heat_carrying_phonons_scattering": 12, "tunnelling_percent_of_conductivity": 4}, "structure": {"cell": {"a": 3.775, "c": 18.497}, "sites": [["Mg", "6c", 0, 0, 0.2469], ["Se", "3a", 0, 0, 0], ["S", "3b", 0, 0, 0.5]], "relaxed_in": "r²SCAN", "starting_structure": "a calculated one from the Alexandria database"}, "ground_state": {"method": "r²SCAN", "program": "dft", "energy_above_hull_meV_per_atom": 19, "magnetic_order": "none"}, "notes_on_the_results": {"notes": ["The conductivity would be 17% higher without four-phonon scattering, and unchanged in the relaxation-time approximation.", "Our own correction for the longest sound waves, which phono3py's mesh samples poorly, gives 8% of the conductivity.", "Tunnelling isn't calculated again for the mean values without four-phonon scattering, with one isotope of each element and in grains, but is held at 0.21 W/(m K).", "By the fitted force constants, the lowest optical mode at Γ is 137 cm⁻¹, moving the atoms mostly perpendicular to c, with 49% of its kinetic energy on S and 44% on Se; and the lowest mode of the waves that double the cell, at q = (0, 0, 3/2), is 79 cm⁻¹, moving the atoms mostly perpendicular to c, with 83% of its kinetic energy on Se and 17% on Mg.", "A separate calculation of its harmonic spectrum, by frozen waves, found no imaginary mode at its own wavevectors."]}, "run_times": {"this_property": ["Drawing of randomly displaced supercells: 1 s on 4 vCPUs (Intel Xeon).", "r²SCAN single point, 14 runs: from 9 s (28 atoms, 20 k-points) to 20 s (32 atoms, 24 k-points) on 16 vCPUs (AMD EPYC), summing to 3.2 min.", "r²SCAN single point, 98 runs: from 12 s (28 atoms, 2×2×2 k-mesh) to 33 s (32 atoms, 12 k-points) on 4 vCPUs, summing to 31 min.", "r²SCAN DFPT permittivity and Born charges with their ground state (4 atoms, 108 k-points, further k-points of its own for the field's response): 17 s on 4 vCPUs (Intel Xeon).", "phono3py and FourPhonon, phonon Boltzmann transport with three-phonon scattering and randomly sampled four-phonon processes, after a fit of force constants to given forces (4 atoms, 3,249 three-phonon q-points): 2.4 min on 16 vCPUs (Intel Xeon).", "Together these used 3.6 vCPU-hours."]}}